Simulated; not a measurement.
{"molecule": "Ta(tBu)Cl4", "what": "How (tert-butyl)tetrachlorotantalum ionises, takes up an electron and breaks into ions, in the gas", "formula": "C4H9Cl4Ta", "ligands": {"tBu": "tert-butyl"}, "about": "Each species is calculated as one molecule in vacuum, in its lowest form found. Molecules are chosen to fill series, and some have never been made.", "series": ["The ions of TaCl4X, in the gas", "Ions by the loss of X from TaCl4X, in the gas", "Ions by the loss of Cl from TaCl4X, in the gas"], "method": {"program": "PySCF 2.15.1, with density fitting. Our own code converges most of its orbitals, by direct minimisation, moves the atoms, and does some of its sums in a faster order.", "structures": "Relaxed in ωB97X-D3(BJ) and def2-TZVP (def2-SVP on C and H past 12 atoms), with core potentials beyond Kr, and with diffuse s and p functions for an anion. Differences of its forces gave the harmonic vibrations. Hirshfeld's charges and spins rest on spherical, spin-restricted Hartree–Fock atoms in their ground configurations, with fractional fillings.", "search": "A neutral's shapes, conformers and spins were searched with the learned potential OrbMol-v2, and then with DFT. Each ion was relaxed in its likely spins, first in def2-SVP, from the neutral's structure, from forms that the potential proposed and, with up to 8 atoms, from stretched and bent ones. It's the lowest form that any start reached, even if its bonds changed. Other isomers weren't searched for, and may lie lower. For Ta(tBu)Cl3⁻, a low form with other bonds that the search had passed over was then tried in ωB97M-V. Whatever its spin, such a further form is given only if, with the shared terms, it's over 0.05 eV below the first in ωB97M-V, and below it in another functional too.", "energies": "Differences of single points on those structures, with all electrons and scalar relativity (X2C), in x2c-TZVPPall with diffuse s, p and d functions (on H, x2c-TZVPall with a diffuse s). Each electronic state is the lowest found in ωB97X-D3(BJ), and the other methods start from it. Open shells are unrestricted, and so is a singlet where that was found to lower it. The main method is ωB97M-V, whose VV10 term is added after convergence, and B2GP-PLYP is a double hybrid. Each species has the spin that is lowest in ωB97M-V, unless all three other functionals put another lower. PBE0, and r²SCAN more so, tend to spread a hole or an extra electron too widely, which makes such ions too stable. An anion counts only if it holds its electron, in ωB97M-V and at its own structure, since the energy of one that doesn't depends on the basis.", "shared_terms": "Every method's value includes the same spin–orbit shift, from two-component X2C with Boettger's screening, in a split-valence basis, with 30% exact and 70% non-collinear Slater exchange, whose spin part is scaled where a transition metal's spin would otherwise change. In tests that scaling itself lowered a state by up to 0.14 eV (2% of an ionisation energy), and which states had it isn't recorded. The shift can also miss much of a degenerate level's lowering, which matters most in small radicals of heavy metals. Adiabatic values and thresholds are for 0 K, with the same unscaled zero-point energies. Vertical ones have none. An affinity is positive where the anion lies below the neutral.", "neutrals_whose_search_was_refined_in_PBE0-D3(BJ)_in_dft": ["Ta(tBu)Cl4", "TaCl4", "tBu"]}, "checks_against_measurements": ["On 24 measured vertical ionisation energies of transition metals' compounds (d⁰ and d¹⁰ halides and oxides, metallocenes and two carbonyls), ωB97M-V is off by a mean of 0.22 eV (2.3%), which passes the limit of 5% that was set beforehand, as do its trends. It had no case like this one, so this counts as unchecked.", "On 23 measured adiabatic ionisation energies of transition metals' compounds (small oxides, carbonyls, Cp compounds and three monofluorides), ωB97M-V is off by a mean of 0.22 eV (2.9%), which passes the limit of 5% that was set beforehand, as do its trends. It had no case like this one, so this counts as unchecked.", "On 36 measured adiabatic electron affinities of transition metals' compounds (mostly oxides and carbonyls, with only two halides), ωB97M-V is off by a mean of 0.20 eV (9.8%), which passes the limit of 12% that was set beforehand, as do its trends. It had no case like this one, so this counts as unchecked.", "On 14 measured vertical detachment energies (two thirds of them of metal halides' closed-shell anions), ωB97M-V is off by a mean of 0.13 eV (2.7%), but that is too few to judge. It gave no value for 1 more. Its mean signed error is -2.0%, and its largest is 0.22 eV. Its differences between related molecules are 17% off, and 5 of the 5 that are clearly not zero have the right sign. The other methods' mean errors are PBE0-D3(BJ) 11.1% on 14, r²SCAN-D4 15.0% on 14, B2GP-PLYP-D3(BJ) 5.4% on 14, CCSD(T) 1.2% on 14.", "On 16 measured thresholds of dissociative ionisation (of halomethanes, three hydrides and three carbonyls), ωB97M-V is off by a mean of 0.25 eV (2.1%), which passes the limit of 3% that was set beforehand, as do its trends. It had no case like this one, so this counts as unchecked.", "Vertical affinities and the other thresholds have no check of their own."], "check_of_the_search": "120 of these molecules, of up to 25 atoms, were drawn at random and calculated again from other starts, with twice the search. Of 63 main-group ones, 59 kept their ionisation energies and adiabatic affinity within 0.05 eV (about 0.5% of an ionisation energy), and in 1 a value changed by over 0.2 eV or only one search found the ion. Of 57 with a transition metal, 54 kept their ionisation energies and adiabatic affinity within 0.05 eV (about 0.5% of an ionisation energy), and in none a value changed by over 0.2 eV or only one search found the ion.", "check_in_a_second_code": "Psi4 1.11 repeated ωB97M-V's single points for 56 small molecules drawn at random, from its own first guess and with no search for the electronic state. Of 99 adiabatic ionisation energies and affinities, 88 agree within 0.02 eV (about 0.2% of an ionisation energy, or 1% of an affinity), and 9 differ by over 0.1 eV. In 8 of those Psi4's total energies are the higher, as they would be if it stopped in a higher state. The median difference is 0.3 meV. ", "doubts": ["Some of these results are doubtful; see the notes after them."], "ionisation": {"vertical_ionisation_energy": {"eV": {"ωB97M-V": 10.03, "PBE0-D3(BJ)": 9.78, "r²SCAN-D4": 9.58, "B2GP-PLYP-D3(BJ)": 9.95}, "agreement": "They agree on its sign, and span 0.45 eV (4% of ωB97M-V's).", "of_which_eV": {"spin–orbit": 0.0}}, "adiabatic_ionisation_energy": {"eV": {"ωB97M-V": 8.18, "PBE0-D3(BJ)": 7.99, "r²SCAN-D4": 7.88, "B2GP-PLYP-D3(BJ)": 8.14}, "agreement": "They agree on its sign, and span 0.30 eV (4% of ωB97M-V's).", "of_which_eV": {"zero-point": -0.03, "spin–orbit": 0.02}}, "the_ion's_relaxation_from_the_neutral's_structure_in_ωB97M-V_eV": -1.83, "the_orbital_that_is_emptied_in_ωB97M-V": {"percent_on": {"C 2p": 49, "Ta 5d": 19, "H 1s": 16, "Cl 3p": 8}, "rms_radius_Å": 1.9, "without_that_electron_it_is_a": "doublet"}}, "attachment": {"vertical_electron_affinity": {"eV": {"ωB97M-V": 2.04, "PBE0-D3(BJ)": 1.87, "r²SCAN-D4": 1.73, "B2GP-PLYP-D3(BJ)": 1.79}, "agreement": "They agree on its sign, and span 0.31 eV (15% of ωB97M-V's).", "of_which_eV": {"spin–orbit": 0.12}}, "adiabatic_electron_affinity": {"eV": {"ωB97M-V": 2.35, "PBE0-D3(BJ)": 2.13, "r²SCAN-D4": 2.02, "B2GP-PLYP-D3(BJ)": 2.08}, "agreement": "They agree on its sign, and span 0.33 eV (14% of ωB97M-V's).", "of_which_eV": {"zero-point": 0.05, "spin–orbit": 0.06}}, "anion's_vertical_detachment_energy": {"eV": {"ωB97M-V": 2.61, "PBE0-D3(BJ)": 2.4, "r²SCAN-D4": 2.24, "B2GP-PLYP-D3(BJ)": 2.32}, "agreement": "They agree on its sign, and span 0.37 eV (14% of ωB97M-V's).", "of_which_eV": {"spin–orbit": 0.07}}, "the_ion's_relaxation_from_the_neutral's_structure_in_ωB97M-V_eV": -0.32, "the_extra_electron's_orbital_in_the_relaxed_anion_in_ωB97M-V": {"percent_on": {"Ta 5d": 73, "Cl 3p": 19, "beyond the free atoms' filled and partly filled shells": 6}, "rms_radius_Å": 1.7, "without_that_electron_it_is_a": "singlet"}}, "breaking": {"a_threshold_is": "The least energy that an electron has to bring, for two parts at rest in their lowest forms. An ion can appear later than that, since no barrier or rate of breaking is calculated, and attachment happens only at the molecule's resonances, which aren't calculated either. A negative threshold means that the step gives out energy. To break a bond into neutrals or an ion pair, an electron usually has to excite the molecule first, which can take several eV more than the energy given. Only the breaks that are listed were calculated, and another, such as one within a ligand or the loss of H2 or HX, may need less.", "breaks": [{"parts": [{"species": "TaCl4", "name": "tantalum tetrachloride", "spins": {"TaCl4": "doublet", "TaCl4⁺": "singlet", "TaCl4⁻": "triplet"}, "in_ωB97M-V_eV": {"adiabatic ionisation energy": 7.26, "adiabatic electron affinity": 1.92}}, {"species": "tBu", "name": "tert-butyl radical", "spins": {"tBu": "doublet", "tBu⁺": "singlet", "tBu⁻": "singlet"}, "in_ωB97M-V_eV": {"adiabatic ionisation energy": 6.61, "adiabatic electron affinity": -0.14}}], "thresholds": [{"bond dissociation energy at 0 K": "Ta(tBu)Cl4 → TaCl4 + tBu", "eV": {"ωB97M-V": 1.84, "PBE0-D3(BJ)": 1.8, "r²SCAN-D4": 1.73, "B2GP-PLYP-D3(BJ)": 2.09}, "agreement": "They agree on its sign, and span 0.36 eV (20% of ωB97M-V's).", "of_which_eV": {"zero-point": -0.15, "spin–orbit": 0.01}}, {"dissociative ionisation": "e⁻ + Ta(tBu)Cl4 → TaCl4⁺ + tBu + 2 e⁻", "eV": {"ωB97M-V": 9.09, "PBE0-D3(BJ)": 8.93, "r²SCAN-D4": 8.75, "B2GP-PLYP-D3(BJ)": 9.11}, "agreement": "They agree on its sign, and span 0.36 eV (4% of ωB97M-V's).", "of_which_eV": {"zero-point": -0.12, "spin–orbit": 0.03}, "dissociation_energy_of_Ta(tBu)Cl4⁺_into_these_in_ωB97M-V_eV": 0.91}, {"dissociative ionisation": "e⁻ + Ta(tBu)Cl4 → TaCl4 + tBu⁺ + 2 e⁻", "eV": {"ωB97M-V": 8.45, "PBE0-D3(BJ)": 8.54, "r²SCAN-D4": 8.51, "B2GP-PLYP-D3(BJ)": 8.8}, "agreement": "They agree on its sign, and span 0.35 eV (4% of ωB97M-V's).", "of_which_eV": {"zero-point": -0.14, "spin–orbit": 0.01}, "dissociation_energy_of_Ta(tBu)Cl4⁺_into_these_in_ωB97M-V_eV": 0.27}, {"dissociative attachment": "e⁻ + Ta(tBu)Cl4 → TaCl4⁻ + tBu", "eV": {"ωB97M-V": -0.09, "PBE0-D3(BJ)": 0.0, "r²SCAN-D4": 0.03, "B2GP-PLYP-D3(BJ)": 0.34}, "agreement": "They disagree on its sign, and span 0.43 eV (478% of ωB97M-V's).", "of_which_eV": {"zero-point": -0.18, "spin–orbit": -0.01}, "dissociation_energy_of_Ta(tBu)Cl4⁻_into_these_in_ωB97M-V_eV": 2.26}, {"dissociative attachment": "e⁻ + Ta(tBu)Cl4 → TaCl4 + tBu⁻", "eV": {"ωB97M-V": 1.98, "PBE0-D3(BJ)": 2.04, "r²SCAN-D4": 1.96, "B2GP-PLYP-D3(BJ)": 2.23}, "agreement": "They agree on its sign, and span 0.27 eV (14% of ωB97M-V's).", "of_which_eV": {"zero-point": -0.21, "spin–orbit": 0.01}, "dissociation_energy_of_Ta(tBu)Cl4⁻_into_these_in_ωB97M-V_eV": 4.32}, {"ion pair": "e⁻ + Ta(tBu)Cl4 → TaCl4⁻ + tBu⁺ + e⁻", "eV": {"ωB97M-V": 6.53, "PBE0-D3(BJ)": 6.75, "r²SCAN-D4": 6.81, "B2GP-PLYP-D3(BJ)": 7.05}, "agreement": "They agree on its sign, and span 0.52 eV (8% of ωB97M-V's).", "of_which_eV": {"zero-point": -0.17, "spin–orbit": -0.01}}]}, {"parts": [{"species": "Ta(tBu)Cl3", "name": "(tert-butyl)trichlorotantalum", "spins": {"Ta(tBu)Cl3": "doublet", "Ta(tBu)Cl3⁺": "singlet", "Ta(tBu)Cl3⁻": "triplet"}, "in_ωB97M-V_eV": {"adiabatic ionisation energy": 6.57, "adiabatic electron affinity, to Ta(tBu)Cl3⁻ (rearranged)": 1.46}, "notes": ["Ta(tBu)Cl3 has 1 further Ta–C contact at a bonding distance (2.54 Å) and 1 further Ta–H contact at a bonding distance (2.19 Å).", "Ta(tBu)Cl3⁻ has 1 stretched or broken Ta–H bond (3.20 Å).", "In ωB97M-V a triplet form of Ta(tBu)Cl3⁻ with the neutral's bonds lies 0.04 eV higher at 0 K, and gives an affinity of 1.42 eV."]}, {"species": "Cl", "name": "chlorine atom", "spins": {"Cl": "doublet", "Cl⁺": "triplet", "Cl⁻": "singlet"}, "in_ωB97M-V_eV": {"adiabatic ionisation energy": 12.99, "adiabatic electron affinity": 3.59}}], "thresholds": [{"bond dissociation energy at 0 K": "Ta(tBu)Cl4 → Ta(tBu)Cl3 + Cl", "eV": {"ωB97M-V": 3.6, "PBE0-D3(BJ)": 3.67, "r²SCAN-D4": 3.85, "B2GP-PLYP-D3(BJ)": 3.82}, "agreement": "They agree on its sign, and span 0.25 eV (7% of ωB97M-V's).", "of_which_eV": {"zero-point": -0.08, "spin–orbit": -0.06}}, {"dissociative ionisation": "e⁻ + Ta(tBu)Cl4 → Ta(tBu)Cl3⁺ + Cl + 2 e⁻", "eV": {"ωB97M-V": 10.17, "PBE0-D3(BJ)": 10.09, "r²SCAN-D4": 10.13, "B2GP-PLYP-D3(BJ)": 10.16}, "agreement": "They agree on its sign, and span 0.08 eV (1% of ωB97M-V's).", "of_which_eV": {"zero-point": -0.06, "spin–orbit": -0.06}, "dissociation_energy_of_Ta(tBu)Cl4⁺_into_these_in_ωB97M-V_eV": 1.99}, {"dissociative ionisation": "e⁻ + Ta(tBu)Cl4 → Ta(tBu)Cl3 + Cl⁺ + 2 e⁻", "eV": {"ωB97M-V": 16.59, "PBE0-D3(BJ)": 16.65, "r²SCAN-D4": 16.88, "B2GP-PLYP-D3(BJ)": 16.71}, "agreement": "They agree on its sign, and span 0.29 eV (2% of ωB97M-V's).", "of_which_eV": {"zero-point": -0.08, "spin–orbit": -0.04}, "dissociation_energy_of_Ta(tBu)Cl4⁺_into_these_in_ωB97M-V_eV": 8.4}, {"dissociative attachment": "e⁻ + Ta(tBu)Cl4 → Ta(tBu)Cl3⁻ (rearranged) + Cl", "eV": {"ωB97M-V": 2.14, "PBE0-D3(BJ)": 2.31, "r²SCAN-D4": 2.49, "B2GP-PLYP-D3(BJ)": 2.49}, "agreement": "They agree on its sign, and span 0.35 eV (16% of ωB97M-V's).", "of_which_eV": {"zero-point": -0.13, "spin–orbit": -0.08}, "dissociation_energy_of_Ta(tBu)Cl4⁻_into_these_in_ωB97M-V_eV": 4.49}, {"dissociative attachment": "e⁻ + Ta(tBu)Cl4 → Ta(tBu)Cl3 + Cl⁻", "eV": {"ωB97M-V": 0.02, "PBE0-D3(BJ)": 0.15, "r²SCAN-D4": 0.28, "B2GP-PLYP-D3(BJ)": 0.31}, "agreement": "They leave its sign open, as one is within 0.05 eV of zero, and span 0.29 eV.", "of_which_eV": {"zero-point": -0.08, "spin–orbit": -0.02}, "dissociation_energy_of_Ta(tBu)Cl4⁻_into_these_in_ωB97M-V_eV": 2.36}, {"ion pair": "e⁻ + Ta(tBu)Cl4 → Ta(tBu)Cl3⁺ + Cl⁻ + e⁻", "eV": {"ωB97M-V": 6.58, "PBE0-D3(BJ)": 6.57, "r²SCAN-D4": 6.56, "B2GP-PLYP-D3(BJ)": 6.65}, "agreement": "They agree on its sign, and span 0.09 eV (1% of ωB97M-V's).", "of_which_eV": {"zero-point": -0.06, "spin–orbit": -0.02}}]}], "notes": ["In ωB97M-V the lowest dissociative ionisation here is e⁻ + Ta(tBu)Cl4 → TaCl4 + tBu⁺ + 2 e⁻, at 8.45 eV. It's the lowest in the other methods too.", "In ωB97M-V the lowest dissociative attachment here is e⁻ + Ta(tBu)Cl4 → TaCl4⁻ + tBu, at -0.09 eV. Another is lower in B2GP-PLYP-D3(BJ)."]}, "structures": [{"species": "Ta(tBu)Cl4", "spin": "singlet", "in_ωB97X-D3(BJ)": {"parts": [{"part": "Ta", "count": 1, "Hirshfeld_charge_e": 0.63}, {"part": "tBu", "count": 1, "distances_Å": {"Ta–C": 2.131}, "Hirshfeld_charge_e": -0.02}, {"part": "Cl", "count": 2, "distances_Å": {"Ta–Cl": 2.32}, "Hirshfeld_charge_e": -0.16}, {"part": "Cl", "count": 2, "distances_Å": {"Ta–Cl": 2.302}, "Hirshfeld_charge_e": -0.15}], "angles_degrees": {"C–Ta–Cl": [96, 98, 109, 110], "Cl–Ta–Cl": [87, 88, 141, 166]}, "zero_point_energy_eV": 3.468, "atoms_Å": "Ta 0.000 0.000 0.000; C -0.482 0.108 -2.944; C -0.984 -0.725 -1.745; C -2.498 -0.507 -1.538; C -0.720 -2.216 -2.023; H 0.594 -0.033 -3.124; H -0.675 1.183 -2.824; H -1.018 -0.232 -3.848; H -2.754 0.546 -1.352; H -2.893 -1.111 -0.708; H -3.021 -0.823 -2.458; H -1.076 -2.858 -1.204; H 0.349 -2.423 -2.180; H -1.262 -2.501 -2.942; Cl -0.744 2.188 -0.205; Cl -1.397 -0.212 1.817; Cl 0.996 -1.979 0.672; Cl 2.100 0.745 -0.573"}}, {"species": "Ta(tBu)Cl4⁺", "spin": "doublet", "⟨S²⟩_in_ωB97M-V": 0.75, "starts_relaxed": {"by the learned potential": 24, "by DFT": 2}, "in_ωB97X-D3(BJ)": {"parts": [{"part": "Ta", "count": 1, "Hirshfeld_charge_e": 0.69, "Hirshfeld_spin": 0.17}, {"part": "tBu", "count": 1, "distances_Å": {"Ta–C": 2.834}, "Hirshfeld_charge_e": 0.26, "Hirshfeld_spin": 0.74}, {"part": "Cl", "count": 4, "distances_Å": {"Ta–Cl": 2.226}, "Hirshfeld_charge_e": 0.01, "Hirshfeld_spin": 0.02}], "angles_degrees": {"C–Ta–Cl": [81, 82, 180], "Cl–Ta–Cl": [98, 99, 118]}, "zero_point_energy_eV": 3.441, "atoms_Å": "Ta 0.000 0.000 0.000; C -0.439 -0.009 -3.443; C -0.981 -1.009 -2.460; C -2.469 -0.972 -2.238; C -0.357 -2.377 -2.502; H 0.659 0.008 -3.486; H -0.823 1.009 -3.287; H -0.788 -0.325 -4.447; H -2.863 0.044 -2.101; H -2.802 -1.618 -1.414; H -2.939 -1.371 -3.159; H -0.700 -3.037 -1.693; H 0.741 -2.354 -2.527; H -0.682 -2.847 -3.451; Cl -1.077 -1.782 0.787; Cl 0.769 0.799 1.928; Cl 1.950 -0.332 -1.020; Cl -1.212 1.760 -0.622"}}, {"species": "Ta(tBu)Cl4⁻", "spin": "doublet", "⟨S²⟩_in_ωB97M-V": 0.75, "starts_relaxed": {"by the learned potential": 24, "by DFT": 3}, "in_ωB97X-D3(BJ)": {"parts": [{"part": "Ta", "count": 1, "Hirshfeld_charge_e": 0.46, "Hirshfeld_spin": 0.78}, {"part": "tBu", "count": 1, "distances_Å": {"Ta–C": 2.173}, "Hirshfeld_charge_e": -0.31, "Hirshfeld_spin": 0.04}, {"part": "Cl", "count": 2, "distances_Å": {"Ta–Cl": 2.42}, "Hirshfeld_charge_e": -0.31, "Hirshfeld_spin": 0.07}, {"part": "Cl", "count": 1, "distances_Å": {"Ta–Cl": 2.373}, "Hirshfeld_charge_e": -0.27, "Hirshfeld_spin": 0.0}, {"part": "Cl", "count": 1, "distances_Å": {"Ta–Cl": 2.345}, "Hirshfeld_charge_e": -0.25, "Hirshfeld_spin": 0.03}], "angles_degrees": {"C–Ta–Cl": [94, 103, 117], "Cl–Ta–Cl": [87, 90, 139, 171]}, "zero_point_energy_eV": 3.418, "atoms_Å": "Ta 0.000 0.000 0.000; C -0.651 0.214 -3.061; C -0.881 -0.710 -1.855; C -2.372 -0.696 -1.463; C -0.461 -2.133 -2.252; H 0.423 0.312 -3.291; H -1.043 1.225 -2.889; H -1.149 -0.208 -3.958; H -2.718 0.317 -1.195; H -2.581 -1.365 -0.611; H -2.989 -1.044 -2.315; H -0.716 -2.870 -1.479; H 0.626 -2.199 -2.422; H -0.968 -2.425 -3.195; Cl -0.207 2.336 -0.596; Cl -1.469 0.461 1.805; Cl 0.255 -2.213 0.943; Cl 2.294 0.064 -0.479"}}], "notes_on_the_results": {"doubts": ["The singlet of TaCl4⁻ lies too close to its triplet to be sure of its spin."]}, "run_times": ["ωB97X-D3(BJ) relaxations of a neutral species, with its vibrations, and its single points in four functionals and with spin–orbit coupling, and its ions at that structure, its Hartree–Fock orbitals and its dipole in small fields, in PySCF (18 atoms): 1,236 s on 16 vCPUs (Intel Xeon).", "search over the ions' shapes, conformers and spins, with the learned potential OrbMol-v2, 4 runs (5 to 18 atoms): 27 to 95 s each on 4 vCPUs (AMD EPYC).", "ωB97X-D3(BJ) relaxations of a cation, with its vibrations, and its single points in four functionals and with spin–orbit coupling, in PySCF (18 atoms): 1,500 s on 16 vCPUs (AMD EPYC).", "ωB97X-D3(BJ) relaxations of an anion, with its vibrations, and its single points in four functionals and with spin–orbit coupling, in PySCF (18 atoms): 2,398 s on 16 vCPUs (AMD EPYC).", "ωB97X-D3(BJ) relaxations of a neutral species, with its vibrations, and its single points in four functionals and with spin–orbit coupling, and its ions at that structure, its Hartree–Fock orbitals and its dipole in small fields, in PySCF, 2 runs (5 to 17 atoms): 790 to 3,103 s each on 8 vCPUs (AMD EPYC, Intel Xeon).", "ωB97X-D3(BJ) relaxations of a cation, with its vibrations, and its single points in four functionals and with spin–orbit coupling, in PySCF, 2 runs (5 to 17 atoms): 286 to 937 s each on 8 vCPUs (AMD EPYC).", "ωB97X-D3(BJ) relaxations of an anion, with its vibrations, and its single points in four functionals and with spin–orbit coupling, in PySCF, 3 runs (5 to 17 atoms): 825 to 3,815 s each on 8 vCPUs (AMD EPYC).", "ωB97X-D3(BJ) relaxations of a neutral species, with its vibrations, and its single points in four functionals and with spin–orbit coupling, and its ions at that structure, its Hartree–Fock orbitals and its dipole in small fields, in PySCF, 2 runs (1 to 13 atoms): 20 to 315 s each on 4 vCPUs (AMD EPYC).", "ωB97X-D3(BJ) relaxations of a cation, with its vibrations, and its single points in four functionals and with spin–orbit coupling, in PySCF, 2 runs (1 to 13 atoms): 14 to 149 s each on 4 vCPUs (AMD EPYC).", "ωB97X-D3(BJ) relaxations of an anion, with its vibrations, and its single points in four functionals and with spin–orbit coupling, in PySCF, 2 runs (1 to 13 atoms): 13 to 297 s each on 4 vCPUs (AMD EPYC).", "search over shapes, conformers and spins, with the learned potential OrbMol-v2 (17 atoms): 23 s on 4 vCPUs (AMD EPYC)."]}